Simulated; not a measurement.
{"formula": "Pd10Au11Sn3", "space_group": "P4mm", "property": "Mössbauer parameters", "of": {"nucleus": "197Au"}, "method": {"name": "r²SCAN", "program": "dft", "known_error": "Those of linear gold(I) were 11 to 38% too small, and those of square-planar gold(III) up to 1.9 mm/s off, most of all where the measured one is near zero."}, "notes": ["Spin–orbit coupling is left out, which can move the gradients at and beside Au and Sn. In our tests it moved some heavy elements' by next to nothing, and Bi's in Bi₂Se₃ by over half.", "Where the asymmetry is near 1, the signs and Vzz's axis say little."], "caution": "Some of these results are doubtful; see the notes after them.", "values": {"sites": {"Au1": {"isomer_shift_mm_per_s": null, "quadrupole_splitting_mm_per_s": 0.08, "Vzz_1e21_V_per_m2": 0.76, "asymmetry": 0, "Vzz_axis": "along c"}, "Au2": {"isomer_shift_mm_per_s": null, "quadrupole_splitting_mm_per_s": 0.06, "Vzz_1e21_V_per_m2": 0.53, "asymmetry": 0, "Vzz_axis": "along c"}, "Au3": {"isomer_shift_mm_per_s": null, "quadrupole_splitting_mm_per_s": 0.31, "Vzz_1e21_V_per_m2": 2.89, "asymmetry": 0, "Vzz_axis": "along c"}, "Au4": {"isomer_shift_mm_per_s": null, "quadrupole_splitting_mm_per_s": 0.13, "Vzz_1e21_V_per_m2": 1.25, "asymmetry": 0, "Vzz_axis": "along c"}, "Au5": {"isomer_shift_mm_per_s": null, "quadrupole_splitting_mm_per_s": 0.09, "Vzz_1e21_V_per_m2": 0.84, "asymmetry": 0, "Vzz_axis": "along c"}, "Au6": {"isomer_shift_mm_per_s": null, "quadrupole_splitting_mm_per_s": -0.94, "Vzz_1e21_V_per_m2": -8.65, "asymmetry": 0.39, "Vzz_axis": "at right angles to c"}, "Au7": {"isomer_shift_mm_per_s": null, "quadrupole_splitting_mm_per_s": 0.11, "Vzz_1e21_V_per_m2": 1.07, "asymmetry": 0.24, "Vzz_axis": "along c"}, "Au8": {"isomer_shift_mm_per_s": null, "quadrupole_splitting_mm_per_s": -0.1, "Vzz_1e21_V_per_m2": -0.83, "asymmetry": 0.92, "Vzz_axis": "at right angles to c"}}}, "structure": {"cell": {"a": 4.041, "c": 24.557}, "sites": [["Pd", "1a", 0, 0, 0], ["Pd", "1a", 0, 0, 0.1608], ["Pd", "1a", 0, 0, 0.3216], ["Pd", "1a", 0, 0, 0.4853], ["Pd", "2c", 0.5, 0, 0.0807], ["Pd", "2c", 0.5, 0, 0.2402], ["Pd", "2c", 0.5, 0, 0.4015], ["Au", "1a", 0, 0, 0.6558], ["Au", "1a", 0, 0, 0.8305], ["Au", "1b", 0.5, 0.5, 0.0012], ["Au", "1b", 0.5, 0.5, 0.6591], ["Au", "1b", 0.5, 0.5, 0.8318], ["Au", "2c", 0.5, 0, 0.5699], ["Au", "2c", 0.5, 0, 0.7443], ["Au", "2c", 0.5, 0, 0.9176], ["Sn", "1b", 0.5, 0.5, 0.1571], ["Sn", "1b", 0.5, 0.5, 0.3184], ["Sn", "1b", 0.5, 0.5, 0.4779]], "relaxed_in": "r²SCAN", "starting_structure": "a calculated one from the Open Quantum Materials Database"}, "ground_state": {"method": "r²SCAN", "program": "dft", "energy_above_hull_meV_per_atom": 27, "magnetic_order": "none"}, "notes_on_the_results": {"notes": ["The parameters are for atoms at rest. Velocities are for the γ ray of 77.3 keV. The splitting has the sign of eQVzz, for the ground level's tabulated quadrupole moment Q of +547 mb (Stone, IAEA, INDC(NDS)-0833, 2021). A site's number counts its element's sites in the structure's order.", "At Au1 the isomer shift comes out as −1.07 mm/s.", "At Au1, a coarser mesh of k-points changes the quadrupole splitting by 0.01 mm/s.", "At Au2 the isomer shift comes out as −0.90 mm/s.", "At Au2, a coarser mesh of k-points changes the quadrupole splitting by 0.01 mm/s.", "At Au3 the isomer shift comes out as +0.48 mm/s.", "At Au4 the isomer shift comes out as −0.58 mm/s.", "At Au4, a coarser mesh of k-points changes the quadrupole splitting by 0.02 mm/s.", "At Au5 the isomer shift comes out as −0.89 mm/s.", "At Au5, a coarser mesh of k-points changes the quadrupole splitting by 0.02 mm/s.", "At Au6 the isomer shift comes out as −0.26 mm/s.", "At Au7 the isomer shift comes out as −0.87 mm/s.", "At Au7, a coarser mesh of k-points changes the quadrupole splitting by 0.01 mm/s.", "At Au8 the isomer shift comes out as −0.57 mm/s.", "At Au8, a coarser mesh of k-points changes the quadrupole splitting by 0.01 mm/s.", "By Löwdin's projections in the DFT code, Au3's d orbitals hold 9.73 electrons, and dxy + dx²−y² − (dxz + dyz)/2 − dz² is 0.00, with z along the axis of Vzz; Au4's d orbitals hold 9.78 electrons, and dxy + dx²−y² − (dxz + dyz)/2 − dz² is −0.01, with z along the axis of Vzz; Au6's d orbitals hold 9.74 electrons, and dxy + dx²−y² − (dxz + dyz)/2 − dz² is 0.00, with z along the axis of Vzz. These counts move charge from anions to cations, so they compare only between sites with like neighbours, and to about 0.03 electron. A positive imbalance makes Vzz more positive, but uneven p orbitals, which aren't counted, often outweigh it.", "The isomer shift is against a source in Pt, from the density at the nucleus by a straight line that is fitted to the measured shifts of 12 sites. It misses those by nearly a fifth of their range, so the shift isn't given as a value."]}, "run_times": {"this_property": ["r²SCAN single point with electric field gradients (24 atoms, 484 k-points): 2.9 min on 4 vCPUs (Intel Xeon).", "r²SCAN single point with electric field gradients on a coarser k-mesh as a check (24 atoms, 242 k-points): 6.3 min on 4 vCPUs (Intel Xeon).", "r²SCAN single point (24 atoms, 242 k-points): 2.2 min on 16 vCPUs (Intel Xeon).", "Together these used 72 vCPU-minutes."]}}